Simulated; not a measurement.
{"formula": "Hf2TiIr3", "space_group": "Immm", "property": "Mössbauer parameters", "of": {"nucleus": "193Ir"}, "method": {"name": "r²SCAN", "program": "dft", "known_error": "These runs use's own PAW data, which differ from the ground state's."}, "notes": ["Spin–orbit coupling is left out, which can move the gradients at and beside Hf and Ir. In our tests it moved some heavy elements' by next to nothing, and Bi's in Bi₂Se₃ by over half."], "values": {"sites": {"Ir1": {"isomer_shift_mm_per_s": 0.61, "quadrupole_splitting_mm_per_s": -2.52, "Vzz_1e21_V_per_m2": -16.1, "asymmetry": 0.29, "Vzz_axis": "along c"}, "Ir2": {"isomer_shift_mm_per_s": 1.93, "quadrupole_splitting_mm_per_s": 2.59, "Vzz_1e21_V_per_m2": 16.7, "asymmetry": 0.11, "Vzz_axis": "along a"}}, "mean_isomer_shift_mm_per_s": 1.49}, "structure": {"cell": {"a": 3.125, "b": 4.38, "c": 14.797}, "sites": [["Hf", "4i", 0, 0, 0.3259], ["Ti", "2b", 0, 0.5, 0.5], ["Ir", "2d", 0.5, 0, 0.5], ["Ir", "4i", 0, 0, 0.1397]], "relaxed_in": "r²SCAN", "starting_structure": "a guess, made by putting other elements into another crystal's structure, and relaxing or resizing it with learned potentials"}, "ground_state": {"method": "r²SCAN", "program": "dft", "energy_above_hull_meV_per_atom": 0, "magnetic_order": "none"}, "notes_on_the_results": {"notes": ["The parameters are for atoms at rest. Velocities are for the γ ray of 73 keV. The splitting has the sign of eQVzz, for the ground level's tabulated quadrupole moment Q of +751 mb (Stone, IAEA, INDC(NDS)-0833, 2021). A site's number counts its element's sites in the structure's order.", "By Löwdin's projections in the DFT code, Ir1's d orbitals hold 8.01 electrons, and dxy + dx²−y² − (dxz + dyz)/2 − dz² is −0.09, with z along the axis of Vzz; Ir2's d orbitals hold 7.99 electrons, and dxy + dx²−y² − (dxz + dyz)/2 − dz² is +0.03, with z along the axis of Vzz. These counts move charge from anions to cations, so they compare only between sites with like neighbours, and to about 0.03 electron. A positive imbalance makes Vzz more positive, but uneven p orbitals, which aren't counted, often outweigh it.", "The isomer shift is against Ir metal, from the density at the nucleus by a straight line that is fitted to the measured shifts of 7 sites. So few sites make the known error itself unsure, and five of them are complex ions, which we calculated in salts of our own choice."]}, "run_times": {"this_property": ["r²SCAN single point with electric field gradients (6 atoms, 4,500 k-points): 3.2 min on 4 vCPUs (Intel Xeon).", "r²SCAN single point with electric field gradients on a coarser k-mesh as a check (6 atoms, 1,875 k-points): 2.4 min on 4 vCPUs (Intel Xeon).", "r²SCAN single point (6 atoms, 972 k-points): 28 s on 4 vCPUs (AMD EPYC).", "Together these used 24 vCPU-minutes."]}}